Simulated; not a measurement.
{"formula": "AgBi2Cl8", "space_group": "P-1", "property": "refractive index and optical absorption", "method": {"name": "r²SCAN+rVV10 by independent particles, moved to HSE06's gap, without excitons, local fields, phonons or spin–orbit coupling", "program": "dft", "known_error": "We have no test on magnets, and in our tests on 54 other crystals with direct gaps over 1.2 eV, it missed the refractive index measured below the gap by 3% on average."}, "notes": ["The onsets share the error of HSE06's gap. We have no test on such magnets, and in our tests on 44 magnetic insulators of 3d metals HSE06 missed the measured gap by 0.7 eV on average.", "The remaining notes are on the crystal's structure and ground state.", "Without a U, the gap in r²SCAN+rVV10 of a compound with moments on an open d shell can be several times too narrow.", "r²SCAN+rVV10 can choose the wrong magnetic order, or give one to a crystal that really has none."], "caution": "Some of these results are doubtful; see the notes after them.", "values": {"refractive_index_at_long_wavelengths": 2.1, "electronic_permittivity": 4.43, "refractive_index_at_589_nm": 2.0, "refractive_index_at_589_nm_by_polarisation": {"at 61° from b": 1.61, "at 53° from a": 1.98, "at 8° from c": 2.33}, "birefringence_at_long_wavelengths": 0.334, "birefringence_at_589_nm": 0.722, "abbe_number": null, "onset_of_direct_absorption_at_1_per_μm_eV": 1.7, "onset_above_band_gap_eV": 0.02, "onset_of_direct_absorption_at_10_per_μm_eV": 1.7, "direct_absorption_at_589_nm_per_μm": 0.0092, "efficiency_of_an_ideal_solar_cell_0.5_μm_thick_by_direct_absorption_percent": 16.2}, "structure": {"cell": {"a": 6.954, "b": 7.314, "c": 10.954, "alpha": 53.19, "beta": 50.09, "gamma": 56.97}, "sites": [["Ag", "1a", 0, 0, 0], ["Bi", "2i", 0.1248, 0.0025, 0.6231], ["Cl", "2i", 0.1075, 0.2644, 0.3037], ["Cl", "2i", 0.2756, 0.8034, 0.1343], ["Cl", "2i", 0.2135, 0.6921, 0.8909], ["Cl", "2i", 0.408, 0.2547, 0.5456]], "relaxed_in": "r²SCAN+rVV10", "starting_structure": "a calculated one from the Alexandria database"}, "ground_state": {"method": "r²SCAN+rVV10", "program": "dft", "energy_above_hull_meV_per_atom": 58, "magnetic_order": "antiferromagnetic"}, "notes_on_the_results": {"notes": ["Every transition is moved up by 0.99 eV, which makes the least direct gap 1.70 eV, as in HSE06. That is also its band gap, to within 0.02 eV.", "The transition across r²SCAN+rVV10's least direct gap is weak: its Kane energy 2|p|²/m is 0.17 eV, as a mean over polarisations. No transition at that point up to 3.0 eV higher has a mean Kane energy of 1 eV. But absorption is strong just above that gap, so the transition across the least direct gap doesn't describe the edge.", "Some polarisation reaches 1 per μm at 1.70 eV, but from 1.92 to 2.17 eV none does, and only at 2.88 eV do they all. The first polarisation lies at 59° from b and the last at 57° from a, 85° apart. In between, the strongest absorption falls back to 0.00 per μm, at 1.97 eV.", "Up to 9 eV, the mean ε₂, smoothed by 0.1 eV, has peaks of 0.36 at 2.4 eV, 1.2 at 3.0 eV, 1.5 at 4.0 eV and 8.9 at 6.5 eV.", "Light of 589 nm lies above the direct gap, so the index there is the real part of a complex one, which we haven't tested and which can change fast with the wavelength. The mean index rises by 0.4720 from 656 to 486 nm, for an Abbe number of 2.1, which doesn't count, since the crystal absorbs at or near those wavelengths.", "Sunlight (AM1.5G) offers 23.0 mA/cm² above the band gap of 1.68 eV, of which a film 500 nm thick on a mirror, with no reflection at its front, absorbs 12.9. With only the radiative loss of a perfect absorber with that gap, a film's efficiency would be 16.2%. That is as uncertain as the absorption near the edge.", "The shift exceeds the gap that it corrects, so the strength of the absorption near the edge is uncertain. Where that absorption is strong, the index is uncertain too, even at long wavelengths. In a magnet one shift for all transitions is crude, and those within an ion's own shell, which colour many such crystals, are missing. Local fields would lower the index and the absorption most for light polarised perpendicular to its layers. In our tests on four layered semiconductors, that index less the one within the layers was 0.2 to 0.6 too high, so a large birefringence may be half the real one, and a small one many times too small or of the wrong sign. If p, d or f levels of Bi form a band edge, spin–orbit coupling mixes them, which can brighten a weak or forbidden transition, though not one that parity forbids, and can shrink the spread between polarisations.", "A weaker band lies below the main absorption, and the onset at 1 per μm may be either's.", "The remaining notes are on the crystal's structure and ground state.", "The crystal's relaxation moved far from the starting structure."]}, "run_times": {"this_property": ["HSE06 single point with band energies (22 atoms, 18 k-points, bands at 8 k-points, spin-polarised): 53 s on 32 vCPUs (Intel Xeon).", "r²SCAN+rVV10 single point with independent-particle optics (22 atoms, 60 k-points, 221 bands, k·p interpolation between the k-points, spin-polarised): 3.1 min on 16 vCPUs (Intel Xeon).", "r²SCAN+rVV10 single point with independent-particle optics (22 atoms, 60 k-points, 1 k-point for the optics, 35 empty bands, spin-polarised): 28 s on 16 vCPUs (AMD EPYC).", "Together these used 86 vCPU-minutes."]}}